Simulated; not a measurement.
{"formula": "MgCuAl", "space_group": "Fmmm", "property": "relaxed structure and formation energy", "method": {"name": "r²SCAN", "program": "dft", "known_error": "On alloys and other crystals with few anions or none in our tests, it missed measured formation enthalpies by 0.05 eV per atom and volumes by 1.5% on average. Its competing phases and elements may have used any of our builds. Put on one zero, their energies agreed within 0.13 meV per atom in nine of ten, but about one magnetic run in fifty ended in another state."}, "notes": ["A learned potential took the relaxation's first steps, and DFT finished it. No distortion of lower symmetry was looked for, except any that an order of spins or orbitals brings, so the crystal may be unstable against one.", "The hull is built from a list of measured and predicted phases of these elements, in the same method. Most of those were relaxed by a learned potential and then loosely by DFT, which in a few left the potential's cell as it was.", "In our tests the cohesive energies of 22 transition metals missed by 0.4 eV per atom on average, and a compound carries its elements' errors in proportion.", "The states at the Fermi level are averaged over about 0.1 eV.", "The formation energy is relative to hcp Mg, fcc Cu and fcc Al."], "values": {"formation_energy_eV_per_atom": -0.147, "energy_above_hull_meV_per_atom": 68, "cohesive_energy_eV_per_atom": 3.21, "band_gap_eV": 0.0, "states_at_fermi_level_per_eV_per_atom": 0.25, "unenhanced_sommerfeld_coefficient_mJ_per_K2_per_mol_of_atoms": 0.59, "density_g_per_cm3": 4.05, "volume_Å3_per_atom": 15.7, "magnetic_order": "none", "dimensions_of_bonding": 3, "is_polar": false, "nearest_neighbours_Å": {"Cu–Cu": 2.47, "Cu–Al": 2.56, "Mg–Cu": 2.68}, "neighbours": {"Mg": "4 Cu at 2.68 Å, 3 Mg (1 at 2.82 and 2 at 2.83 Å) and 6 Al (2 at 3.14 and 4 at 3.20 Å)", "Cu": "2 Cu at 2.47 Å, 4 Al at 2.56 Å and 4 Mg at 2.68 Å", "Al": "4 Cu at 2.56 Å, 3 Al (1 at 2.93 and 2 at 2.96 Å) and 6 Mg (2 at 3.14 and 4 at 3.20 Å)"}, "lowest_mixture_of_other_formulas": [{"formula": "Mg3Cu2Al", "space_group": "Fd-3m", "share_of_atoms": 0.421, "formation_energy_eV_per_atom": -0.192, "structure_is_by_analogy": true}, {"formula": "MgCuAl2", "space_group": "Cmcm", "share_of_atoms": 0.351, "formation_energy_eV_per_atom": -0.192, "structure_is_from": "the Materials Project"}, {"formula": "Mg2Cu6Al5", "space_group": "Pm-3", "share_of_atoms": 0.228, "formation_energy_eV_per_atom": -0.255, "structure_is_from": "the Materials Project"}], "energy_above_that_mixture_meV_per_atom": 60}, "structure": {"cell": {"a": 4.948, "b": 8.373, "c": 9.098}, "sites": [["Mg", "8h", 0, 0.1685, 0], ["Cu", "8f", 0.25, 0.25, 0.25], ["Al", "8i", 0, 0, 0.339]], "relaxed_in": "r²SCAN", "before_relaxation": {"source": "a calculated one from the Alexandria database", "space_group": "Fmmm", "cell": {"a": 4.976, "b": 8.548, "c": 9.104}, "sites": [["Mg", "8h", 0, 0.1659, 0], ["Cu", "8f", 0.25, 0.25, 0.25], ["Al", "8i", 0, 0, 0.3402]]}}, "notes_on_the_results": {"notes": ["The crystal lies 68 meV per atom above another structure of this formula, one from our own calculations in space group Cmcm. That structure has a formation energy of −0.215 eV per atom and 15.5 Å³ per atom, and is listed with 12 atoms in its primitive cell. On its own mesh of k-points, that structure's gap is zero in r²SCAN.", "No lower state came from starting with parallel spins."]}, "run_times": {"relaxation_and_ground_state": ["The learned potential PET-MAD, first guess at the structure, which DFT may not use (6 atoms): 17 s on 4 vCPUs (AMD EPYC).", "r²SCAN single point, 5 runs (6 atoms): from 6 s (96 k-points, spin-polarised) to 15 s (10×10×10 k-mesh) on 4 vCPUs (Intel Xeon), summing to 48 s.", "r²SCAN relaxation (6 atoms, 432 k-points, 6 steps): 19 s on 4 vCPUs (Intel Xeon).", "r²SCAN relaxation (6 atoms, 10×10×10 k-mesh, 4 steps): 9 s on 16 vCPUs (Intel Xeon).", "r²SCAN single point with band energies (6 atoms, 8×8×8 k-mesh, bands at 389 k-points): 5 s on 16 vCPUs (Intel Xeon).", "Together these used 9.3 vCPU-minutes."]}}